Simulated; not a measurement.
{"material": "amorphous SiO₂/largely crystalline HfO₂ with an oxide layer of 50% Al and 50% Ba", "family": "dipole layers between amorphous silica and largely crystalline hafnia", "design": {"dopant": "Ba", "codopant": "Al", "share": 50}, "added_cations_1e14_per_cm2": {"Al": 3.63, "Ba": 3.63}, "method": "Learned potentials made this structure. NEP89 quenched the two films, and PET-MAD relaxed them, and then, with every mass set to 25 u, melted the middle of the stack at 5000 K, held it at 3200 K for 4.5 ps, cooled it to 1400 K in 9 ps and then to 100 K, and relaxed it. r²SCAN at 500 eV (PAW, Γ point, dipole correction) then relaxed it for up to 12 steps, towards 0.12 eV/Å. Atoms tagged 0 stayed where the potentials put them, and those tagged 2 moved as one body. The undoped stacks' and crystalline oxides' values were calculated beforehand in the DFT code, with the same PAW files. A threshold shift is the vacuum step of a blank, which is the same stack with a layer of HfO₂, less this stack's.", "check_against_measurements": "This method missed its check: for six elements, differences between mean shifts were 0.32 V off, where 0.25 was allowed and predicting no change gives 0.44. That supports a large change's direction, and not its size. The other quantities are unchecked. Measured with Al alone, in other stacks: +40 mV for each 10¹⁴/cm² (Suarez-Segovia et al., IEEE Electron Device Letters), and +0.12 V for 0.56 nm of its oxide (Zheng et al., IEEE Transactions on Electron Devices, 2022). No measured shift was compared for Ba.", "limits": "There is no silicon channel, gate metal or fixed charge, and the layer was put at the interface by hand. The potentials have no explicit long-range electrostatics. PET-MAD's energies favour large dipoles more than r²SCAN's do, so it probably exaggerates differences between layers. The slab's free faces can set its gap. The melt's height is fixed by an assumed volume for each oxide, which the added thickness mostly repeats.", "note": "This is one small glass. Its step scatters from glass to glass by 0.6 to 1.2 V, depending on the layer, so only the mean of many is a prediction. A state's shares are as the DFT code divides it among the atoms, and another division would give other shares.", "zero_of_the_shifts": "The blank only adds HfO₂ to HfO₂, which should shift nothing, yet its vacuum step lies 0.26 ± 0.05 V from that of the stack with no layer, for an unknown cause. So the zero of these shifts is unsure by about that much, and those from the blank were mostly more negative than the measured ones.", "threshold_shift_of_all_cells_V": {"mean": -0.695, "standard_error": 0.081, "cells": 128, "mean_from_the_stack_with_no_layer": -0.43}, "r2SCAN": {"vacuum_step_hafnia_less_silica_eV": -1.833, "slab_gap_eV": 3.326, "highest_filled_state_shares": {"O": 0.93, "Si": 0.05, "Hf": 0.0, "Ba": 0.02, "Al": 0.0}, "lowest_empty_state_shares": {"O": 0.4, "Si": 0.0, "Hf": 0.6, "Ba": 0.0, "Al": 0.0}, "threshold_shift_V": 0.482, "largest_force_left_eV_per_angstrom": 0.215, "dopants": {"Al": {"effective_coordination_number": 3.93, "oxygen_bond_angstrom": 1.765, "share_of_its_oxygens_on_Si": 0.31, "share_of_its_oxygens_on_Hf": 0.54}, "Ba": {"effective_coordination_number": 5.54, "oxygen_bond_angstrom": 2.719, "share_of_its_oxygens_on_Si": 0.62, "share_of_its_oxygens_on_Hf": 0.29}}, "Si_O_Si_bridges": 45, "oxygens_on_one_Si": 7, "O_O_bonds": 0}, "structure_from_the_learned_potentials": {"cell_angstrom": [10.5, 10.5, 29.0], "elements": "O O O O Si O O Si O Si O Si O O O O O Si Si O O Si Si Si O Si O O O Si O O O Si Si O O O Si O Si O O Si O Si O O Si O O O O O Si O O O O O O Si O Si Si O O O Si O O Si O O Hf O O O O O Hf O Hf Hf O O O Hf Hf O Hf Hf O O Hf Hf O O O O O O O O O Hf O O Hf Hf O O O O O O O Hf O O O Hf Hf Hf O Hf Hf O O O Hf O O O Hf O O O Hf O Hf O Hf O O Ba Ba O Al O O Al Ba O Al O O Al O O Ba O", "tags": "111010101100111010101010011111110101000001110000000000011001110011110001112212122212112122222111111122121221212212112121112111222212211221112122111111111111111111", "positions_angstrom": [[1.232, 6.52, 9.372], [7.718, 8.25, 9.912], [9.784, 2.24, 12.257], [5.884, 2.443, 5.712], [0.689, 1.653, 11.669], [0.564, 1.267, 5.628], [7.008, 2.074, 12.014], [8.22, 1.629, 8.513], [8.82, 5.984, 9.525], [1.827, 5.386, 10.359], [4.979, 0.571, 7.478], [3.121, 4.092, 7.895], [5.905, 0.94, 13.819], [0.574, 8.811, 10.303], [0.717, 8.306, 13.127], [8.508, 2.124, 5.473], [6.51, 9.774, 11.976], [9.2, 8.319, 6.09], [1.577, 8.079, 9.236], [8.0, 7.351, 5.484], [5.769, 0.878, 10.133], [5.835, 0.018, 8.731], [7.605, 8.684, 11.473], [1.862, 1.843, 8.99], [3.276, 1.653, 5.844], [4.487, 7.768, 9.302], [8.557, 1.95, 9.996], [3.086, 4.791, 9.366], [9.426, 6.155, 12.197], [9.455, 5.252, 10.845], [0.378, 4.541, 10.544], [9.061, 9.242, 11.909], [7.012, 6.582, 7.761], [8.247, 6.498, 13.296], [3.934, 6.487, 6.382], [3.065, 8.438, 9.763], [9.583, 1.3, 7.709], [5.411, 6.386, 5.688], [4.66, 1.943, 6.662], [0.157, 7.94, 5.44], [6.974, 6.236, 6.16], [0.816, 0.135, 12.179], [3.184, 1.943, 9.899], [8.415, 2.55, 11.469], [1.915, 0.639, 7.898], [9.534, 1.0, 6.106], [1.792, 3.168, 8.027], [2.84, 7.321, 5.523], [8.152, 7.243, 8.721], [7.395, 0.229, 8.324], [2.162, 9.77, 5.637], [4.149, 7.168, 7.824], [7.429, 4.682, 5.841], [3.195, 5.057, 6.607], [1.643, 8.293, 6.02], [4.218, 0.944, 12.098], [5.116, 6.727, 10.314], [9.048, 9.944, 5.839], [7.467, 2.858, 7.754], [7.166, 7.4, 12.414], [4.416, 3.543, 11.664], [5.879, 0.83, 12.016], [4.41, 3.12, 7.752], [1.981, 0.748, 6.253], [3.497, 2.264, 11.486], [0.656, 1.664, 10.04], [5.474, 8.991, 8.918], [2.011, 2.418, 12.202], [7.337, 3.072, 6.146], [9.196, 7.953, 7.693], [1.437, 8.235, 7.617], [0.202, 9.165, 11.861], [6.776, 5.924, 16.686], [0.587, 3.358, 19.946], [2.364, 0.495, 23.132], [0.611, 6.893, 23.556], [4.163, 8.004, 15.866], [2.367, 9.741, 21.547], [2.304, 3.411, 17.929], [5.865, 9.749, 21.544], [9.363, 0.496, 23.13], [5.864, 7.222, 21.745], [9.338, 9.96, 19.448], [5.864, 0.498, 23.128], [5.873, 2.928, 18.085], [9.077, 8.792, 17.691], [5.864, 1.972, 21.738], [7.744, 2.083, 17.647], [7.615, 8.335, 22.028], [7.615, 4.453, 23.501], [5.864, 5.748, 23.132], [0.616, 3.081, 22.03], [4.115, 4.452, 23.504], [9.449, 3.314, 17.896], [7.642, 7.13, 18.015], [0.647, 2.131, 18.396], [2.371, 8.773, 17.86], [7.69, 8.562, 19.912], [9.432, 6.186, 17.884], [9.682, 0.815, 17.742], [0.614, 4.451, 23.501], [9.365, 7.217, 21.735], [0.526, 8.611, 19.716], [7.617, 6.895, 23.554], [4.316, 0.544, 19.177], [7.615, 3.085, 22.027], [2.364, 7.214, 21.741], [2.384, 6.219, 17.796], [4.113, 8.333, 22.031], [9.391, 4.732, 19.405], [7.614, 9.703, 23.502], [0.613, 9.701, 23.498], [7.719, 3.321, 19.881], [2.364, 1.964, 21.74], [2.196, 0.894, 17.798], [4.072, 8.588, 19.846], [4.112, 6.894, 23.56], [5.913, 4.41, 19.476], [9.365, 1.967, 21.74], [5.962, 8.436, 17.916], [4.065, 3.371, 19.897], [2.502, 4.854, 19.344], [4.114, 3.084, 22.029], [4.0, 7.518, 17.744], [4.5, 1.502, 16.151], [2.377, 10.01, 19.409], [2.364, 5.744, 23.133], [5.864, 4.5, 21.546], [4.113, 1.644, 23.556], [4.115, 9.702, 23.505], [3.955, 2.108, 17.931], [7.613, 1.646, 23.553], [9.362, 9.745, 21.544], [0.607, 0.643, 19.796], [5.927, 9.754, 19.459], [9.365, 4.494, 21.543], [0.614, 1.642, 23.559], [7.475, 5.803, 19.479], [0.671, 7.294, 17.964], [0.694, 5.811, 19.58], [9.364, 5.747, 23.127], [7.534, 0.409, 16.426], [0.615, 8.33, 22.027], [2.366, 4.493, 21.548], [8.293, 4.147, 11.193], [2.421, 9.919, 15.36], [6.334, 9.158, 14.876], [7.246, 2.966, 15.865], [6.724, 4.649, 15.428], [4.494, 5.784, 18.972], [5.211, 3.957, 14.802], [10.335, 8.21, 14.658], [5.897, 4.35, 9.829], [2.368, 5.795, 11.755], [9.112, 10.176, 16.513], [10.114, 9.891, 15.177], [7.439, 5.29, 13.944], [5.681, 2.244, 15.006], [8.76, 7.485, 14.465], [7.482, 0.552, 19.178], [4.383, 5.759, 13.006], [0.732, 7.601, 16.01]]}, "structure_after_r2SCAN": {"cell_angstrom": [10.5, 10.5, 29.0], "elements": "O O O O Si O O Si O Si O Si O O O O O Si Si O O Si Si Si O Si O O O Si O O O Si Si O O O Si O Si O O Si O Si O O Si O O O O O Si O O O O O O Si O Si Si O O O Si O O Si O O Hf O O O O O Hf O Hf Hf O O O Hf Hf O Hf Hf O O Hf Hf O O O O O O O O O Hf O O Hf Hf O O O O O O O Hf O O O Hf Hf Hf O Hf Hf O O O Hf O O O Hf O O O Hf O Hf O Hf O O Ba Ba O Al O O Al Ba O Al O O Al O O Ba O", "tags": "111010101100111010101010011111110101000001110000000000011001110011110001112212122212112122222111111122121221212212112121112111222212211221112122111111111111111111", "positions_angstrom": [[1.241, 6.634, 9.545], [7.739, 8.254, 9.874], [9.762, 2.216, 12.266], [5.884, 2.443, 5.712], [0.678, 1.654, 11.673], [0.564, 1.267, 5.628], [6.949, 2.155, 11.89], [8.22, 1.629, 8.513], [8.856, 5.997, 9.505], [1.866, 5.398, 10.379], [4.979, 0.571, 7.478], [3.121, 4.092, 7.895], [6.116, 0.761, 13.56], [0.55, 9.061, 10.058], [0.918, 8.119, 12.613], [8.508, 2.124, 5.473], [6.532, 9.726, 11.762], [9.2, 8.319, 6.09], [1.604, 8.158, 9.213], [8.0, 7.351, 5.484], [5.722, 0.912, 10.101], [5.835, 0.018, 8.731], [7.686, 8.682, 11.408], [1.862, 1.843, 8.99], [3.276, 1.653, 5.844], [4.495, 7.789, 9.297], [8.594, 1.87, 10.003], [3.083, 4.832, 9.344], [9.56, 6.059, 12.153], [9.52, 5.214, 10.762], [0.434, 4.505, 10.442], [9.126, 9.289, 11.84], [7.012, 6.582, 7.761], [8.438, 6.479, 13.253], [3.934, 6.487, 6.382], [3.089, 8.505, 9.748], [9.583, 1.3, 7.709], [5.411, 6.386, 5.688], [4.66, 1.943, 6.662], [0.157, 7.94, 5.44], [6.974, 6.236, 6.16], [0.852, 0.13, 12.157], [3.168, 1.97, 9.933], [8.415, 2.547, 11.43], [1.915, 0.639, 7.898], [9.534, 1.0, 6.106], [1.792, 3.168, 8.027], [2.84, 7.321, 5.523], [8.152, 7.243, 8.721], [7.395, 0.229, 8.324], [2.162, 9.77, 5.637], [4.149, 7.168, 7.824], [7.429, 4.682, 5.841], [3.195, 5.057, 6.607], [1.643, 8.293, 6.02], [4.216, 0.869, 12.089], [5.133, 6.774, 10.319], [9.048, 9.944, 5.839], [7.467, 2.858, 7.754], [7.368, 7.425, 12.426], [4.39, 3.487, 11.808], [5.903, 0.79, 11.855], [4.41, 3.12, 7.752], [1.981, 0.748, 6.253], [3.481, 2.224, 11.532], [0.663, 1.687, 10.051], [5.493, 8.994, 8.9], [2.001, 2.383, 12.266], [7.337, 3.072, 6.146], [9.196, 7.953, 7.693], [1.437, 8.235, 7.617], [0.255, 9.212, 11.646], [7.16, 5.308, 16.849], [1.263, 3.128, 19.352], [3.035, 0.239, 22.523], [1.282, 6.638, 22.947], [4.737, 7.567, 15.341], [3.038, 9.486, 20.939], [2.958, 3.148, 17.35], [6.536, 9.493, 20.935], [10.034, 0.241, 22.521], [6.535, 6.966, 21.136], [10.03, 9.737, 18.88], [6.535, 0.243, 22.52], [6.527, 2.636, 17.586], [9.755, 8.538, 17.172], [6.535, 1.716, 21.13], [8.422, 1.86, 17.136], [8.286, 8.08, 21.419], [8.286, 4.198, 22.892], [6.534, 5.493, 22.524], [1.286, 2.826, 21.421], [4.786, 4.197, 22.896], [10.138, 3.078, 17.286], [8.302, 6.923, 17.672], [1.31, 1.889, 17.814], [2.966, 8.483, 17.255], [8.326, 8.312, 19.315], [10.006, 5.941, 17.311], [10.332, 0.569, 17.219], [1.285, 4.196, 22.892], [10.036, 6.961, 21.126], [1.186, 8.364, 19.135], [8.288, 6.64, 22.946], [4.915, 0.304, 18.768], [8.286, 2.83, 21.418], [3.035, 6.959, 21.133], [3.042, 5.91, 17.169], [4.784, 8.078, 21.423], [10.055, 4.484, 18.819], [8.285, 9.448, 22.894], [1.284, 9.445, 22.89], [8.402, 3.087, 19.219], [3.035, 1.709, 21.131], [2.842, 0.623, 17.25], [4.718, 8.336, 19.226], [4.783, 6.639, 22.951], [6.612, 4.288, 18.783], [10.036, 1.712, 21.132], [6.61, 8.184, 17.335], [4.738, 3.146, 19.297], [3.149, 4.59, 18.775], [4.784, 2.829, 21.421], [4.608, 7.23, 17.258], [5.234, 0.958, 15.902], [2.993, 9.734, 18.817], [3.034, 5.489, 22.524], [6.534, 4.244, 20.937], [4.784, 1.389, 22.947], [4.786, 9.447, 22.896], [4.6, 1.854, 17.518], [8.284, 1.39, 22.945], [10.032, 9.489, 20.936], [1.267, 0.414, 19.248], [6.552, 9.549, 18.869], [10.036, 4.238, 20.935], [1.285, 1.387, 22.95], [8.24, 5.629, 19.166], [1.325, 6.998, 17.344], [1.345, 5.584, 18.956], [10.035, 5.492, 22.518], [8.229, 0.196, 15.882], [1.286, 8.075, 21.418], [3.037, 4.238, 20.94], [8.345, 4.134, 11.12], [3.046, 9.858, 14.702], [6.719, 9.06, 14.6], [7.806, 2.729, 15.361], [7.058, 4.371, 15.316], [5.026, 5.593, 18.604], [5.494, 3.637, 14.923], [10.855, 7.914, 14.247], [5.811, 4.414, 9.981], [2.395, 5.658, 11.811], [9.767, 9.92, 15.995], [10.948, 9.59, 14.836], [7.587, 5.344, 13.978], [6.168, 1.988, 14.779], [9.144, 7.428, 14.374], [8.132, 0.298, 18.623], [3.976, 5.444, 13.591], [1.357, 7.074, 15.368]]}, "run_times": ["melt and quench of 2 cells with the learned potential PET-MAD, 64 runs (162 atoms): 2,515 to 5,271 s each on 4 vCPUs (AMD EPYC, Intel Xeon).", "r²SCAN relaxation, 128 runs (162 atoms): 84 to 915 s each on 16 vCPUs (AMD EPYC, Intel Xeon).", "HSE06 single point, 4 runs (162 atoms): 379 to 1,149 s each on 16 vCPUs (AMD EPYC, Intel Xeon)."]}